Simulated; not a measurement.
{"series": "The ions of RhFClₙ, in the gas", "what_changes": "the number of Cl ligands, n", "about": "These values are gathered from the members' own records, and the series may have further members that aren't given here. A pair of members is compared in the methods that have both. The methods disagree on it if two put it in opposite orders, each by more than any stated margin, and it's otherwise too close to tell if one is within that margin. Signs are counted likewise. A percentage is null where the mean size is within the margin. Agreement between methods doesn't show that they're right.", "quantities": [{"quantity": "the vertical ionisation energy, in eV", "methods_and_checks": ["Single points in PySCF, in a triple-zeta basis with diffuse functions (quadruple zeta for CCSD(T)), on ωB97X-D3(BJ) structures, with a shared spin–orbit shift and, unless the value is vertical, zero-point energy. A member may never have been made. The check that follows covers only the members that are marked as within it. On 24 measured vertical ionisation energies of transition metals' compounds (d⁰ and d¹⁰ halides and oxides, metallocenes and two carbonyls), ωB97M-V is off by a mean of 0.22 eV (2.3%), which passes the limit of 5% that was set beforehand, as do its trends."], "members": [{"member": "RhF", "note": "In r²SCAN-D4, RhF slid away from the electronic state that it started in.", "ωB97M-V": 9.29, "PBE0-D3(BJ)": 9.19, "r²SCAN-D4": 9.09, "B2GP-PLYP-D3(BJ)": 9.28, "CCSD(T)": 9.23}, {"member": "RhFCl", "ωB97M-V": 10.81, "PBE0-D3(BJ)": 10.46, "r²SCAN-D4": 10.03, "B2GP-PLYP-D3(BJ)": 10.47, "CCSD(T)": 10.57}, {"member": "RhFCl2", "ωB97M-V": 10.73, "PBE0-D3(BJ)": 10.44, "r²SCAN-D4": 10.07, "B2GP-PLYP-D3(BJ)": 10.55, "CCSD(T)": 10.5}], "agreement": {"margin": 0.05, "all methods": {"on_each_member's_sign": {"agree": 3, "disagree": 0}, "on_each_pair's_order": {"agree": 2, "disagree": 1}}, "PBE0-D3(BJ) against ωB97M-V": {"on_each_member's_sign": {"agree": 3, "disagree": 0}, "on_each_pair's_order": {"agree": 2, "disagree": 0, "too_close_to_tell": 1}, "mean_difference": -0.247, "mean_absolute_difference_as_percent_of_the_mean_size": 2.4, "mean_absolute_difference_in_changes_between_members_as_percent_of_their_mean_size": 16.4}, "r²SCAN-D4 against ωB97M-V": {"on_each_member's_sign": {"agree": 3, "disagree": 0}, "on_each_pair's_order": {"agree": 2, "disagree": 0, "too_close_to_tell": 1}, "mean_difference": -0.547, "mean_absolute_difference_as_percent_of_the_mean_size": 5.3, "mean_absolute_difference_in_changes_between_members_as_percent_of_their_mean_size": 38.2}, "B2GP-PLYP-D3(BJ) against ωB97M-V": {"on_each_member's_sign": {"agree": 3, "disagree": 0}, "on_each_pair's_order": {"agree": 2, "disagree": 1}, "mean_difference": -0.177, "mean_absolute_difference_as_percent_of_the_mean_size": 1.7, "mean_absolute_difference_in_changes_between_members_as_percent_of_their_mean_size": 21.7}, "CCSD(T) against ωB97M-V": {"on_each_member's_sign": {"agree": 3, "disagree": 0}, "on_each_pair's_order": {"agree": 3, "disagree": 0}, "mean_difference": -0.177, "mean_absolute_difference_as_percent_of_the_mean_size": 1.7, "mean_absolute_difference_in_changes_between_members_as_percent_of_their_mean_size": 11.8}}}, {"quantity": "the adiabatic ionisation energy, in eV", "methods_and_checks": ["Single points in PySCF, in a triple-zeta basis with diffuse functions (quadruple zeta for CCSD(T)), on ωB97X-D3(BJ) structures, with a shared spin–orbit shift and, unless the value is vertical, zero-point energy. A member may never have been made. Each ion has the lowest form that any start reached. Other isomers weren't searched for, and may lie lower. The check that follows covers only the members that are marked as within it. On 23 measured adiabatic ionisation energies of transition metals' compounds (small oxides, carbonyls, Cp compounds and three monofluorides), ωB97M-V is off by a mean of 0.22 eV (2.9%), which passes the limit of 5% that was set beforehand, as do its trends."], "members": [{"member": "RhF", "note": "In r²SCAN-D4, RhF slid away from the electronic state that it started in.", "ωB97M-V": 9.17, "PBE0-D3(BJ)": 9.06, "r²SCAN-D4": 9.01, "B2GP-PLYP-D3(BJ)": 9.16, "CCSD(T)": 9.11}, {"member": "RhFCl", "note": "The methods disagree on the spin of RhFCl⁺: the quintet is lower in r²SCAN-D4, by up to 0.16 eV. The relaxed RhFCl⁺ is taken as the triplet in every method. In r²SCAN-D4 the adiabatic ionisation energy is above the vertical one, by up to 0.17 eV in electronic energy, which a method's own lowest structures and states couldn't give. These are single points on ωB97X-D3(BJ)'s, so at least one of the two values is poor there.", "ωB97M-V": 10.59, "PBE0-D3(BJ)": 10.44, "r²SCAN-D4": 10.23, "B2GP-PLYP-D3(BJ)": 10.44, "CCSD(T)": 10.55}, {"member": "RhFCl2", "note": "The doublet of RhFCl2⁺ lies too close to its quartet to be sure of its spin.", "ωB97M-V": 10.65, "PBE0-D3(BJ)": 10.37, "r²SCAN-D4": 10.05, "B2GP-PLYP-D3(BJ)": 10.13, "CCSD(T)": 10.46}], "agreement": {"margin": 0.05, "all methods": {"on_each_member's_sign": {"agree": 3, "disagree": 0}, "on_each_pair's_order": {"agree": 2, "disagree": 1}}, "PBE0-D3(BJ) against ωB97M-V": {"on_each_member's_sign": {"agree": 3, "disagree": 0}, "on_each_pair's_order": {"agree": 2, "disagree": 1}, "mean_difference": -0.18, "mean_absolute_difference_as_percent_of_the_mean_size": 1.8, "mean_absolute_difference_in_changes_between_members_as_percent_of_their_mean_size": 11.5}, "r²SCAN-D4 against ωB97M-V": {"on_each_member's_sign": {"agree": 3, "disagree": 0}, "on_each_pair's_order": {"agree": 2, "disagree": 1}, "mean_difference": -0.373, "mean_absolute_difference_as_percent_of_the_mean_size": 3.7, "mean_absolute_difference_in_changes_between_members_as_percent_of_their_mean_size": 29.7}, "B2GP-PLYP-D3(BJ) against ωB97M-V": {"on_each_member's_sign": {"agree": 3, "disagree": 0}, "on_each_pair's_order": {"agree": 2, "disagree": 1}, "mean_difference": -0.227, "mean_absolute_difference_as_percent_of_the_mean_size": 2.2, "mean_absolute_difference_in_changes_between_members_as_percent_of_their_mean_size": 34.5}, "CCSD(T) against ωB97M-V": {"on_each_member's_sign": {"agree": 3, "disagree": 0}, "on_each_pair's_order": {"agree": 2, "disagree": 1}, "mean_difference": -0.0967, "mean_absolute_difference_as_percent_of_the_mean_size": 1.0, "mean_absolute_difference_in_changes_between_members_as_percent_of_their_mean_size": 10.1}}}, {"quantity": "the adiabatic electron affinity, in eV", "methods_and_checks": ["Single points in PySCF, in a triple-zeta basis with diffuse functions (quadruple zeta for CCSD(T)), on ωB97X-D3(BJ) structures, with a shared spin–orbit shift and, unless the value is vertical, zero-point energy. A member may never have been made. Each ion has the lowest form that any start reached. Other isomers weren't searched for, and may lie lower. The check that follows covers only the members that are marked as within it. On 36 measured adiabatic electron affinities of transition metals' compounds (mostly oxides and carbonyls, with only two halides), ωB97M-V is off by a mean of 0.20 eV (9.8%), which passes the limit of 12% that was set beforehand, as do its trends."], "members": [{"member": "RhF", "note": "The methods disagree on the spin of RhF⁻: the doublet is lower in ωB97M-V, by up to 0.05 eV. The relaxed RhF⁻ is taken as the quartet in every method. In r²SCAN-D4, RhF slid away from the electronic state that it started in. Its own record has more doubts.", "ωB97M-V": 1.08, "PBE0-D3(BJ)": 1.28, "r²SCAN-D4": 1.43, "B2GP-PLYP-D3(BJ)": 1.27, "CCSD(T)": 1.35}, {"member": "RhFCl", "ωB97M-V": 2.94, "PBE0-D3(BJ)": 2.8, "r²SCAN-D4": 2.9, "B2GP-PLYP-D3(BJ)": 3.01, "CCSD(T)": 3.01}, {"member": "RhFCl2", "note": "The methods disagree on the spin of RhFCl2⁻: the doublet is lower in ωB97M-V, by up to 0.04 eV. The relaxed RhFCl2⁻ is taken as the quartet in every method. In B2GP-PLYP-D3(BJ), RhFCl2⁻ slid away from the electronic state that it started in.", "ωB97M-V": 4.01, "PBE0-D3(BJ)": 3.72, "r²SCAN-D4": 3.46, "B2GP-PLYP-D3(BJ)": 3.82, "CCSD(T)": 3.88}], "agreement": {"margin": 0.05, "all methods": {"on_each_member's_sign": {"agree": 3, "disagree": 0}, "on_each_pair's_order": {"agree": 3, "disagree": 0}}, "PBE0-D3(BJ) against ωB97M-V": {"on_each_member's_sign": {"agree": 3, "disagree": 0}, "on_each_pair's_order": {"agree": 3, "disagree": 0}, "mean_difference": -0.0767, "mean_absolute_difference_as_percent_of_the_mean_size": 7.8, "mean_absolute_difference_in_changes_between_members_as_percent_of_their_mean_size": 16.7}, "r²SCAN-D4 against ωB97M-V": {"on_each_member's_sign": {"agree": 3, "disagree": 0}, "on_each_pair's_order": {"agree": 3, "disagree": 0}, "mean_difference": -0.08, "mean_absolute_difference_as_percent_of_the_mean_size": 11.7, "mean_absolute_difference_in_changes_between_members_as_percent_of_their_mean_size": 30.7}, "B2GP-PLYP-D3(BJ) against ωB97M-V": {"on_each_member's_sign": {"agree": 3, "disagree": 0}, "on_each_pair's_order": {"agree": 3, "disagree": 0}, "mean_difference": 0.0233, "mean_absolute_difference_as_percent_of_the_mean_size": 5.6, "mean_absolute_difference_in_changes_between_members_as_percent_of_their_mean_size": 13.0}, "CCSD(T) against ωB97M-V": {"on_each_member's_sign": {"agree": 3, "disagree": 0}, "on_each_pair's_order": {"agree": 3, "disagree": 0}, "mean_difference": 0.07, "mean_absolute_difference_as_percent_of_the_mean_size": 5.9, "mean_absolute_difference_in_changes_between_members_as_percent_of_their_mean_size": 13.7}}}, {"quantity": "the peak of the total cross section for ionisation by electrons, in Å²", "methods_and_checks": ["The binary-encounter-Bethe (BEB) model, on PySCF's Hartree–Fock orbitals with its threshold moved to DFT's ionisation energy, or on G₀W₀'s levels from ωB97X-D3(BJ). Both have core potentials beyond Ne. On 1 measured peak cross section of a transition metal's compound, BEB on Hartree–Fock's levels is off by 0.30 Å² (2.0%), but that is too few to judge."], "members": [{"member": "RhF", "note": "In r²SCAN-D4, RhF slid away from the electronic state that it started in.", "BEB on Hartree–Fock's levels": 7.03, "BEB on G₀W₀'s levels": 8.26}, {"member": "RhFCl", "BEB on Hartree–Fock's levels": 8.47, "BEB on G₀W₀'s levels": 9.9}, {"member": "RhFCl2", "BEB on Hartree–Fock's levels": 10.8, "BEB on G₀W₀'s levels": 12.9}], "agreement": {"BEB on G₀W₀'s levels against BEB on Hartree–Fock's levels": {"on_each_member's_sign": {"agree": 3, "disagree": 0}, "on_each_pair's_order": {"agree": 3, "disagree": 0}, "mean_difference": 1.59, "mean_absolute_difference_as_percent_of_the_mean_size": 18.1, "mean_absolute_difference_in_changes_between_members_as_percent_of_their_mean_size": 23.1}}}, {"quantity": "the mean static electronic polarisability, in Å³", "methods_and_checks": ["ωB97M-V without its VV10 term, in PySCF, with all electrons in x2c-TZVPPall and diffuse functions. The polarisability is the electronic part alone, from the dipole in small static fields. The check that follows covers only the members that are marked as within it. On 16 measured polarisabilities (of hydrides, halides, three metallocenes and OsO4), ωB97M-V is off by a mean of 0.31 Å³ (3.6%), which passes the limit of 6% that was set beforehand, as do its trends."], "members": [{"member": "RhF", "note": "In r²SCAN-D4, RhF slid away from the electronic state that it started in.", "ωB97M-V": 4.32}, {"member": "RhFCl", "ωB97M-V": 7.0}, {"member": "RhFCl2", "ωB97M-V": 10.2}]}]}